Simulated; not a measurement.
{"what": "The passage of one Ti atom through monolayer 1H-MoS₂ with two neighbouring empty S columns.", "series": ["Metals through monolayer 1H-MoS₂ with two neighbouring empty S columns (the metal changes)", "Ti through openings in monolayer 1H-MoS₂ (the opening changes)"], "method": "Plane-wave PAW DFT in our DFT code, with a smooth cutoff about 450 eV, Gaussian smearing of 0.01 eV, a dipole correction and a search for lower electronic states at each minimum and top. Structures, and every value that names no other method, are from r²SCAN+rVV10 on Γ alone, at its own lattice constant. The values of HSE06+rVV10, rev-vdW-DF2, RPBE are single points at those structures, and not their own minima or saddles. HSE06's rVV10 has our DFT code's own fitted damping. RPBE has no dispersion. Each value under energies includes the change that r²SCAN+rVV10 gave on a Γ-centred 3×3 k-mesh. The periodic cell is neutral, with one guest, and the sheet free-standing, with no substrate, metal film or field. Energies are static, with no zero-point or thermal terms, and with collinear spin and no spin–orbit coupling.", "search": "The learned potential PET-MAD-S 1.6 proposed the structures: it dropped the atom on up to ten spots of each face (or of one, where they're alike) and put it at 16 random places in the sheet, all within 3.0 Å of the defect's middle, and relaxed 14 ways through, of which 3 had their minima relaxed in DFT. The minima and tops given here were then relaxed in r²SCAN+rVV10, with every atom free and the cell fixed, the tops by a climbing elastic band. The atom was also dropped into the widest channel in r²SCAN+rVV10 itself. The path is the lowest over all those hops, which may be joined through copies by symmetry. Hops that looked far lower than the highest weren't climbed. No path was tried on which the atom stays behind in place of one of the sheet's, so a lower route may exist. The landings and the path were chosen on the coarser k-mesh. In choosing the deepest minimum, two more within 0.15 eV of the lowest were also compared on the finer one.", "lab_check": "The barriers are unchecked, as we found no measured one for a metal's passage through a known opening. Against related measurements, mostly on supported sheets or bulk crystals, r²SCAN+rVV10 missed two of our marks. Taking a top under the free atom's energy plus 0.3 eV as passable, it gave 4 of 5 reported outcomes (3 of them inferred with DFT's help), but not the only one that was blocked, Au at bilayer silica. For K on graphene it gave a binding 46% (0.46 eV) stronger, and a height just over 7% lower, than those on graphite, against marks of 25% and 7%. It met our marks on 6 bond lengths in graphene's holes (1.2% off on average; 4 are EXAFS fits of N-doped carbon powders) and on adatoms' sites and magnetism (5 of 6 right, but not Co's site).", "known_errors": "The search can miss a lower path or minimum. A second one, with other random starts and twice the effort, moved 5 of 58 random cases' barriers by over 0.1 eV: one down by 0.4 eV (53%), and four up by 8 to 14%. Another learned potential led DFT to a barrier over 0.1 eV lower in 2 of 27 (by 4 to 5%), and to such a deeper minimum in 1 of 28 (by 7% of its binding). Cells about twice as large moved 10 barriers by 0.05 eV on average (1.5% of their mean, but 45% of the smallest), and their binding energies by up to 7%, though the cases that depend most on the k-mesh weren't among them. In 4 cases VASP, on the same structures, differed by up to 0.02 eV in the barrier (at most 8%) and up to 0.13 eV in the binding energy (29% of that one).", "definitions": "A minimum counts if the guest has pulled none of the sheet's atoms from its place and lies within 3.8 Å of the defect's axis, or else only where no other was found. A landing is the lowest such one that an atom dropped from that side relaxed into, which can lie within the sheet, or at which the proposed paths stopped at over 2.1 Å from the middle on that side, if the way from there has the same top. A barrier is the path's top over that landing, so it leaves out the energy to get away again afterwards. The binding energy is the free atom's and the empty sheet's, less that of the deepest minimum that counts, which needn't lie on the path. A height is over the sheet's middle plane, as that lies about the atom. The solid metal is hcp Ti.", "empty_sheet": {"cell": "Mo27S50", "unstrained_lattice_constant_A": 3.172, "faces_are_alike": true, "widest_straight_channel_radius_to_the_nuclei_A": 1.66, "cell_moment_muB": {"r²SCAN+rVV10": 0.0, "HSE06+rVV10": 0.0, "rev-vdW-DF2": 0.0, "RPBE": 0.0}, "highest_filled_and_lowest_empty_level_from_the_upper_vacuum_eV": {"r²SCAN+rVV10": [-6.01, -5.29], "HSE06+rVV10": [-6.29, -5.13]}, "about": "This is the lowest form that was found from starts near the plain cut. One whose atoms have hopped to other sites could be lower.", "largest_move_as_the_opening_relaxed_A": 0.32}, "free_atom_moment_muB": {"r²SCAN+rVV10": 4.0, "HSE06+rVV10": 2.0, "rev-vdW-DF2": 3.47, "RPBE": 3.67}, "outcome": "In r²SCAN+rVV10 the opening holds the atom 3.0 eV more tightly than the perfect sheet does, so getting away costs more than passing.", "energies": {"barrier_from_above_eV": {"r²SCAN+rVV10": 1.87, "HSE06+rVV10": 1.9, "rev-vdW-DF2": 1.9, "RPBE": 1.89}, "binding_energy_eV": {"r²SCAN+rVV10": 5.43, "HSE06+rVV10": 5.45, "rev-vdW-DF2": 5.82, "RPBE": 5.04}, "top_over_the_free_atom_eV": {"r²SCAN+rVV10": -3.55, "HSE06+rVV10": -3.55, "rev-vdW-DF2": -3.91, "RPBE": -3.15}, "deepest_minimum_over_the_solid_metal_eV": {"r²SCAN+rVV10": -0.55}, "top_over_the_solid_metal_eV": {"r²SCAN+rVV10": 1.32}, "deepest_minimum_over_an_adatom_on_the_perfect_sheet_eV": {"r²SCAN+rVV10": -2.99, "HSE06+rVV10": -3.23, "rev-vdW-DF2": -3.1, "RPBE": -2.96}, "top_over_an_adatom_on_the_perfect_sheet_eV": {"r²SCAN+rVV10": -1.11, "HSE06+rVV10": -1.32, "rev-vdW-DF2": -1.2, "RPBE": -1.07}}, "agreement": {"barrier_from_above": "The 4 functionals span 0.03 eV (2% of r²SCAN+rVV10's value), and agree on the sign.", "binding_energy": "The 4 functionals span 0.78 eV (14% of r²SCAN+rVV10's value), and agree on the sign.", "top_over_the_free_atom": "The 4 functionals span 0.76 eV (21% of r²SCAN+rVV10's value), and agree on the sign."}, "rates": {"about": "log₁₀ of the passages a second of an atom at the upper landing, by Arrhenius's law with an assumed, and not calculated, attempt frequency of 10¹³ per second. It leaves out getting away on the far side, and the atom's leaving by easier ways.", "at_100_C": {"r²SCAN+rVV10": -12.3, "HSE06+rVV10": -12.7, "rev-vdW-DF2": -12.7, "RPBE": -12.5, "spread_in_decades": 0.4}, "at_400_C": {"r²SCAN+rVV10": -1.0, "HSE06+rVV10": -1.2, "rev-vdW-DF2": -1.2, "RPBE": -1.2, "spread_in_decades": 0.2}}, "landing_from_above": {"height_A": 1.74, "nearest_neighbours_A": {"S": [2.48, 2.65], "Mo": [2.51, 2.53, 2.71]}, "guest_hirshfeld_moment_muB": 0.0, "guest_bader_charge_e": 1.19, "largest_move_of_a_sheet_atom_A": 0.27, "cell_moment_muB": {"r²SCAN+rVV10": 0.0, "HSE06+rVV10": 0.0, "rev-vdW-DF2": 0.0, "RPBE": 0.0}, "highest_filled_and_lowest_empty_level_from_the_upper_vacuum_eV": {"r²SCAN+rVV10": [-5.59, -4.75], "HSE06+rVV10": [-5.87, -4.61]}}, "top_of_the_path": {"height_A": 0.56, "nearest_neighbours_A": {"S": [2.38, 2.46, 2.55], "Mo": [2.46, 2.48, 2.63, 2.9]}, "guest_hirshfeld_moment_muB": 0.0, "guest_bader_charge_e": 1.29, "sheet_bonds_opened": ["Mo–Mo from 2.82 to 4.24 Å", "Mo–S from 2.30 to 2.86 Å", "Mo–S from 2.53 to 3.94 Å"], "sheet_bonds_made": ["Mo–S from 3.94 to 2.55 Å", "Mo–S from 3.59 to 2.50 Å"], "largest_move_of_a_sheet_atom_A": 1.92, "cell_moment_muB": {"r²SCAN+rVV10": 0.0, "HSE06+rVV10": 0.0, "rev-vdW-DF2": 0.0, "RPBE": 0.0}, "highest_filled_and_lowest_empty_level_from_the_upper_vacuum_eV": {"r²SCAN+rVV10": [-5.55, -5.1], "HSE06+rVV10": [-5.84, -4.98]}, "energy_of_bending_the_sheet_alone_eV": 3.61}, "path": {"about": "From above to below, in r²SCAN+rVV10, without the finer mesh. Energies count from the landing from above, and the images' include the smearing's entropy.", "steps": [{"minimum_eV": 0.0, "height_A": 1.74, "nearest_neighbours_A": {"S": [2.48, 2.65], "Mo": [2.51, 2.53, 2.71]}}, {"hop": "not climbed, as it looked far lower than the highest"}, {"minimum_eV": 0.12, "height_A": 1.79, "nearest_neighbours_A": {"S": [2.31, 2.41, 2.52], "Mo": [2.52, 2.61, 3.02, 3.31]}}, {"hop": "climbed", "top_eV": 1.85, "images_height_A": [1.79, 1.76, 1.61, 1.04, 0.56, 0.42, 0.12, -0.11], "images_eV": [0.12, 0.34, 1.17, 1.49, 1.85, 1.05, 0.58, 0.28], "images_cell_moment_muB": [2.0, 2.0, 2.0, 2.0, 0.0, 0.0, 0.0, 0.0]}, {"minimum_eV": 0.28, "height_A": -0.11, "nearest_neighbours_A": {"S": [2.36, 2.5, 2.64], "Mo": [2.4, 2.79, 2.93, 2.96, 3.09, 3.3]}}, {"hop": "climbed", "top_eV": 0.44, "images_height_A": [-0.11, -0.18, -0.29, -0.37, -0.6], "images_eV": [0.28, 0.36, 0.44, 0.4, 0.38], "images_cell_moment_muB": [0, 0, 0, 0, 0]}, {"minimum_eV": 0.38, "height_A": -0.6, "nearest_neighbours_A": {"S": [2.33, 2.46], "Mo": [2.39, 2.76, 2.85, 3.04, 3.21, 3.29]}}, {"hop": "climbed", "top_eV": 0.67, "images_height_A": [-0.6, -0.72, -1.01, -1.51, -1.76], "images_eV": [0.38, 0.47, 0.67, 0.37, 0.13], "images_cell_moment_muB": [0, 0, 0, 0, 0]}, {"minimum_eV": 0.13, "height_A": -1.76, "nearest_neighbours_A": {"Mo": [2.29, 2.81, 3.12, 3.17], "S": [2.38, 2.55]}}, {"hop": "climbed", "top_eV": 0.49, "images_height_A": [-1.76, -1.69, -1.71, -1.7, -1.68, -1.71, -1.69], "images_eV": [0.13, 0.22, 0.49, 0.38, 0.41, 0.43, 0.38], "images_cell_moment_muB": [0.0, 0.0, 0.0, 0.0, 0.0, 0.0, 0.0], "its_dips_relaxed": [{"minimum_eV": 0.38, "height_A": -1.71, "nearest_neighbours_A": {"Mo": [2.45, 2.56, 2.81], "S": [2.46, 2.62]}}]}, {"minimum_eV": 0.38, "height_A": -1.69, "nearest_neighbours_A": {"Mo": [2.44, 2.68, 2.96], "S": [2.44, 2.65]}}, {"hop": "climbed", "top_eV": 0.5, "images_height_A": [-1.69, -1.67, -1.71, -1.68, -1.77, -1.74], "images_eV": [0.38, 0.42, 0.4, 0.21, 0.5, 0.0], "images_cell_moment_muB": [0.0, 0.0, 0.0, 0.0, 0.0, 0.0], "its_dips_relaxed": [{"minimum_eV": 0.13, "height_A": -1.75, "nearest_neighbours_A": {"Mo": [2.29, 2.81, 3.13, 3.17], "S": [2.38, 2.55]}}]}, {"minimum_eV": 0.0, "height_A": -1.74, "nearest_neighbours_A": {"S": [2.48, 2.65], "Mo": [2.51, 2.53, 2.71]}}], "crosses_this_far_from_the_axis_A": 0.8, "higher_paths_tops_eV": [2.39, 2.5]}, "structures": {"about": "Cartesian positions in Å, from r²SCAN+rVV10, of the guest and of 24 of the sheet's atoms about its way.", "cell": [[14.276, 8.242, 0.0], [-14.276, 8.242, 0.0], [0.0, 0.0, 17.0]], "empty": ["Mo 3.91 -3.18 0.00", "Mo 2.15 -0.56 0.00", "S 3.81 -1.35 1.55", "S 3.81 -1.35 -1.55", "S -3.83 1.38 1.56", "S -3.83 1.38 -1.55", "Mo -0.66 -0.38 0.00", "Mo -2.22 2.19 0.00", "Mo 0.59 2.14 0.00", "S 2.14 1.23 1.56", "S 2.14 1.23 -1.56", "S 0.73 3.98 1.55", "S 0.73 3.98 -1.55", "Mo 3.86 2.23 0.00", "Mo -2.27 -3.11 0.00", "S -0.71 -4.01 1.56", "S -0.72 -4.01 -1.55", "Mo 0.79 -3.02 0.00", "S 2.30 -4.04 1.55", "S 2.30 -4.03 -1.55", "S -3.89 -4.06 -1.54", "Mo -3.82 -0.41 0.00", "S -2.11 -1.22 1.58", "S -2.11 -1.22 -1.58"], "landing_from_above": ["Ti 0.33 -1.53 1.70", "Mo 3.94 -3.19 -0.03", "Mo 2.19 -0.52 0.01", "S 3.82 -1.38 1.55", "S 3.84 -1.36 -1.55", "S -3.84 1.39 1.53", "S -3.85 1.39 -1.57", "Mo -0.80 -0.20 -0.13", "Mo -2.23 2.21 -0.03", "Mo 0.61 2.18 0.04", "S 2.16 1.25 1.60", "S 2.14 1.29 -1.53", "S 0.74 4.00 1.58", "S 0.74 3.99 -1.51", "Mo 3.87 2.24 0.03", "Mo -2.29 -3.11 -0.02", "S -0.71 -3.96 1.56", "S -0.79 -4.08 -1.61", "Mo 0.81 -3.18 -0.13", "S 2.33 -4.06 1.49", "S 2.43 -4.10 -1.64", "S -3.92 -4.08 -1.53", "Mo -3.86 -0.42 -0.02", "S -2.13 -1.18 1.57", "S -2.23 -1.28 -1.63"], "top_of_the_path": ["Ti -0.13 -1.28 0.85", "Mo 4.01 -3.25 -0.05", "Mo 2.31 -0.75 0.04", "S 3.94 -1.40 1.53", "S 3.86 -1.43 -1.62", "S -3.86 1.46 1.66", "S -3.89 1.35 -1.56", "Mo -1.42 0.79 1.32", "Mo -2.41 2.49 -0.09", "Mo 0.38 2.16 0.04", "S 0.99 0.54 1.91", "S 2.10 1.17 -1.34", "S 0.72 3.94 1.50", "S 0.68 3.93 -1.59", "Mo 3.92 2.22 -0.11", "Mo -2.25 -3.14 0.11", "S -0.61 -4.02 1.60", "S -0.69 -3.99 -1.55", "Mo 1.01 -3.27 -0.04", "S 2.49 -4.19 1.53", "S 2.47 -4.16 -1.66", "S -3.82 -4.00 -1.51", "Mo -3.89 -0.39 0.16", "S -2.44 -1.41 1.92", "S -1.78 -0.93 -0.94"]}, "run_times": ["relaxation with r²SCAN+rVV10 in our DFT code (3 atoms): 6 s on 8 vCPUs (AMD EPYC).", "starting structures, relaxed by the learned potential PET-MAD-S 1.6 (77 atoms): 58 s on 4 vCPUs (AMD EPYC).", "r²SCAN+rVV10 relaxations in our DFT code, with searches for lower electronic states, 32 runs (77 to 78 atoms): 103 to 925 s each on 16 vCPUs (AMD EPYC).", "a search for resting places and paths, by the learned potential PET-MAD-S 1.6 (78 atoms): 2,231 s on 8 vCPUs (AMD EPYC).", "r²SCAN+rVV10 climbing elastic band in our DFT code, with a search for lower electronic states at its top, 7 runs (78 atoms): 433 to 2,779 s each on 16 vCPUs (AMD EPYC, Intel Xeon).", "single points in our DFT code, with searches for lower electronic states, by r²SCAN+rVV10, rev-vdW-DF2, RPBE, 6 runs (1 to 78 atoms): 459 to 1,655 s each on 16 vCPUs (AMD EPYC, Intel Xeon).", "HSE06+rVV10 single point in our DFT code, started from r²SCAN+rVV10's, with searches for lower electronic states, 3 runs (77 to 78 atoms): 65 to 101 s each on one H200.", "single points in our DFT code, with searches for lower electronic states, by r²SCAN+rVV10 (77 atoms): 295 s on 16 vCPUs (AMD EPYC).", "HSE06+rVV10 single point in our DFT code, started from r²SCAN+rVV10's, with searches for lower electronic states (1 atoms): 15 s on one H100.", "r²SCAN+rVV10 single points of the free atom in our DFT code, from 2 starts of its spin, with searches for lower electronic states (1 atoms): 104 s on 8 vCPUs (AMD EPYC).", "rev-vdW-DF2 single points of the free atom in our DFT code, from 2 starts of its spin, with searches for lower electronic states (1 atoms): 72 s on 8 vCPUs (AMD EPYC).", "RPBE single points of the free atom in our DFT code, from 2 starts of its spin, with searches for lower electronic states (1 atoms): 42 s on 8 vCPUs (AMD EPYC).", "HSE06+rVV10 single points of the free atom in our DFT code, from 2 starts of its spin, with searches for lower electronic states (1 atoms): 213 s on 8 vCPUs (AMD EPYC).", "r²SCAN+rVV10 relaxation of the solid metal in our DFT code (2 atoms): 10 s on 8 vCPUs (AMD EPYC)."]}